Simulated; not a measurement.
{"formula": "C7H4O3S", "space_group": "P2_1/c", "property": "effective masses", "method": {"name": "r²SCAN+rVV10 without spin–orbit coupling or phonons, as the bare bands' conductivity masses, averaged over each edge's carriers at 300 K", "program": "The DFT code and BoltzTraP2 26.3.1"}, "notes": ["A carrier's mass is the harmonic mean over directions.", "The distance to the next band is the least at one k-point, among the states within 0.1 eV of the edge.", "Values are capped at 50 mₑ. A heavier mass is only rough, and the interpolation's noise can make it far too light.", "Coordinates of k are in the reciprocal axes of the conventional cell.", "The remaining notes are on the crystal's structure and ground state.", "In a crystal of molecules, the gap in r²SCAN+rVV10 was typically 35 to 45% narrower than by G₀W₀ in our tests."], "caution": "Some of these results are doubtful; see the notes after them.", "values": {"electron_mass_mₑ": 4.7, "electron_masses_by_direction_mₑ": {"along b": 3.2, "at 8° from a": 4.5, "at 8° from the normal to the ab plane": 9.0}, "electron_density_of_states_mass_mₑ": 6.7, "effective_density_of_conduction_states_at_300_K_per_cm3": 4.4e+20, "conduction_bottom_at": "near k = (0.43, 0, −0.33)", "distance_to_the_next_conduction_band_eV": 0.0, "hole_mass_mₑ": 3.4, "hole_masses_by_direction_mₑ": {"at 13° from c": 1.3, "at 13° from the normal to the bc plane": 12, "along b": "over 50"}, "hole_density_of_states_mass_mₑ": 11, "effective_density_of_valence_states_at_300_K_per_cm3": 9.1e+20, "valence_top_at": "Γ", "distance_to_the_next_valence_band_eV": 0.0}, "structure": {"cell": {"a": 3.697, "b": 10.659, "c": 16.322, "beta": 91.99}, "sites": [["C", "4e", 0.0428, 0.1473, 0.4146], ["C", "4e", 0.0478, 0.1642, 0.8302], ["C", "4e", 0.1035, 0.5938, 0.6082], ["C", "4e", 0.1176, 0.209, 0.3431], ["C", "4e", 0.1107, 0.7188, 0.0238], ["C", "4e", 0.1805, 0.653, 0.5351], ["C", "4e", 0.3347, 0.2273, 0.2146], ["H", "4e", 0.101, 0.0486, 0.4235], ["H", "4e", 0.1645, 0.4953, 0.6169], ["H", "4e", 0.3018, 0.6003, 0.4864], ["H", "4e", 0.3148, 0.7153, 0.9171], ["O", "4e", 0.1884, 0.6588, 0.9539], ["O", "4e", 0.2718, 0.1491, 0.2781], ["O", "4e", 0.4825, 0.1888, 0.1542], ["S", "4e", 0.1828, 0.1199, 0.7328]], "relaxed_in": "r²SCAN+rVV10", "starting_structure": "a measured one from the Crystallography Open Database"}, "ground_state": {"method": "r²SCAN+rVV10", "program": "dft", "energy_above_hull_meV_per_atom": 222, "magnetic_order": "none"}, "notes_on_the_results": {"notes": ["Holes, whose edge lies at Γ: 1.26 mₑ at 13° from c, 12.1 at 13° from the normal to the bc plane and 460 along b, with a harmonic mean of 3.41. Their density-of-states mass, with all bands and valleys, is 11.0 mₑ. Two bands meet at the edge, to within 5 meV.", "HSE06 puts the conduction bottom at Γ, so the electrons' masses may differ from these."], "on_the_method": {"known_error": "We have no test on crystals of molecules or on bands as narrow as its electrons' and holes', whose masses depend strongly on the functional, and whose real carriers often hop as small polarons."}}, "run_times": {"this_property": ["r²SCAN+rVV10 single point with band energies, 7 runs (60 atoms, 20 k-points): from 12 s (bands at 30 k-points) to 2.0 min (bands at 320 k-points) on 16 vCPUs, summing to 5.1 min.", "BoltzTraP2, band interpolation and Boltzmann transport (60 atoms, 12 bands, 601 irreducible k-points): 17 s on 4 vCPUs (AMD EPYC).", "Together these used 83 vCPU-minutes."]}}